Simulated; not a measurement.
{"formula": "Li2Ca", "space_group": "P6_3/mmc", "property": "plasma frequency and Fermi velocity", "method": {"name": "r²SCAN", "program": "The DFT code and BoltzTraP2 26.3.1", "known_error": "In our tests on 28 metals, its plasma frequencies missed the measured ones by 13% in the median and were mostly too high, most of all in the magnets Fe and FeSn, at 1.7 and 2.6 times the measured."}, "notes": ["BoltzTraP2 interpolated the bands from 2366 irreducible k-points. The sums over the Fermi surface are at 300 K, without spin–orbit coupling. The plasma frequency is Drude's, unscreened. All electrons are taken to have one mean free path λ, which isn't calculated. Correlations that make electrons heavier are left out."], "structure": {"cell": {"a": 6.232, "c": 10.138}, "sites": [["Li", "2a", 0, 0, 0], ["Li", "6h", 0.1678, 0.3356, 0.25], ["Ca", "4f", "1/3", "2/3", 0.5625]], "relaxed_in": "r²SCAN", "starting_structure": "a calculated one from the Materials Project"}, "values": {"plasma_frequency_eV": 4.92, "rms_fermi_velocity_1e5_m_per_s": 6.55, "resistivity_times_mean_free_path_1e-16_ohm_m2": 14.0, "lowest_plasma_frequency_eV": 4.26, "highest_plasma_frequency_eV": 5.21, "resistivity_times_mean_free_path_along_best_axis_1e-16_ohm_m2": 12.6, "resistivity_times_mean_free_path_along_worst_axis_1e-16_ohm_m2": 18.0}, "ground_state": {"method": "r²SCAN", "program": "dft", "energy_above_hull_meV_per_atom": 0, "magnetic_order": "none"}, "notes_on_the_results": {"notes": ["The plasma frequency is 5.21 eV in the ab plane and 4.26 along c, with a root mean square of 4.92. On their own k-mesh, these sums have 0.61 states per eV and atom at the Fermi level.", "The resistivity times λ is 12.6 × 10⁻¹⁶ Ω m² in the ab plane and 18.0 along c, with a harmonic mean of 14.0."]}, "run_times": {"this_property": ["r²SCAN single point with band energies (12 atoms, 196 k-points, bands at 30 k-points): 18 s on 4 vCPUs (AMD EPYC).", "r²SCAN single point with band energies, 10 runs (12 atoms, 196 k-points): from 9 s (bands at 64 k-points) to 41 s (bands at 2,366 k-points) on 16 vCPUs, summing to 2.5 min.", "BoltzTraP2, band interpolation and Boltzmann transport, 6 runs (12 atoms, 11 bands): from 5 s (30 irreducible k-points) to 47 s (2,366 irreducible k-points) on 4 vCPUs (Intel Xeon), summing to 83 s.", "Together these used 47 vCPU-minutes."]}}